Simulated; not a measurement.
{"formula": "C8H4F4N2O", "space_group": "P-1", "property": "Bader charges", "method": {"name": "r²SCAN+rVV10, with Bader's analysis of the density", "program": "our DFT code", "known_error": "In our tests on over 100 crystals, our DFT code's and VASP's mean charges of an element differed by 0.01 e in the median, and by about 0.3 e at most, in perchlorates, where our DFT code's match a calculation with all the electrons."}, "notes": ["Sites are numbered by element in the order of the structure's list, and are given only where an element's atoms differ by 0.05 e or more.", "A Bader charge is not an oxidation state: in a salt it's usually smaller, and in an alloy it also counts how the atoms share the space.", "Our own script averages the atoms' charges, and gives any maximum of the density on a bond between two like atoms of a non-metal or metalloid to those atoms.", "The remaining notes are on the crystal's structure and ground state.", "In a crystal of molecules, the gap in r²SCAN+rVV10 was typically 35 to 45% narrower than by G₀W₀ in our tests."], "caution": "The crystal's structure or ground state is in some doubt; see the notes after the results.", "values": {"mean_charges_e": {"C": 0.72, "H": 0.2, "O": -1.26, "N": -1.32, "F": -0.67}, "charges_of_unlike_sites_e": {"C1": 0.64, "C2": 0.63, "C3": 0.64, "C4": 0.64, "C5": 1.93, "C6": 0.48, "C7": 0.34, "C8": 0.49, "H1": 0.09, "H2": 0.55, "H3": 0.08, "H4": 0.07}, "mean_basin_volumes_Å3": {"C": 7.6, "H": 5.5, "O": 17.7, "N": 11.9, "F": 15.6}}, "structure": {"cell": {"a": 4.414, "b": 8.324, "c": 11.36, "alpha": 109.97, "beta": 97.22, "gamma": 99.6}, "sites": [["C", "2i", 0.0452, 0.3068, 0.3631], ["C", "2i", 0.073, 0.0015, 0.6695], ["C", "2i", 0.1155, 0.1664, 0.3927], ["C", "2i", 0.2136, 0.7181, 0.7294], ["C", "2i", 0.2298, 0.8758, 0.0858], ["C", "2i", 0.3337, 0.0261, 0.7609], ["C", "2i", 0.4097, 0.6514, 0.16], ["C", "2i", 0.4014, 0.8842, 0.7912], ["H", "2i", 0.1901, 0.5706, 0.0971], ["H", "2i", 0.2164, 0.124, 0.0732], ["H", "2i", 0.4102, 0.6507, 0.2558], ["H", "2i", 0.3959, 0.4007, 0.8765], ["O", "2i", 0.0031, 0.2235, 0.9938], ["N", "2i", 0.3319, 0.0526, 0.1153], ["N", "2i", 0.4358, 0.8283, 0.1626], ["F", "2i", -0.0075, 0.1347, 0.6418], ["F", "2i", 0.2296, 0.4666, 0.4223], ["F", "2i", 0.2771, 0.582, 0.7568], ["F", "2i", 0.3714, 0.1925, 0.4793]], "relaxed_in": "r²SCAN+rVV10", "starting_structure": "a measured one from the Crystallography Open Database"}, "ground_state": {"method": "r²SCAN+rVV10", "program": "our DFT code", "energy_above_hull_meV_per_atom": 274, "magnetic_order": "none"}, "notes_on_the_results": {"notes": ["The remaining notes are on the crystal's structure and ground state.", "Its volume ends 9% smaller and its cell's a ends 12% shorter than in the measured structure from which it began. The calculation leaves out thermal and zero-point expansion."]}, "run_times": {"this_property": ["Our DFT code, r²SCAN+rVV10 single point with Bader charges (38 atoms, 120 k-points): 28 s on 16 vCPUs (AMD EPYC)."]}}